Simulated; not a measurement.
{"formula": "RbNaMgP2O7", "space_group": "Cmc2_1", "property": "electronic permittivity and Born charges", "method": {"name": "HSE06 perturbation theory, with the ions held, on the structure from r²SCAN", "program": "dft", "known_error": "In our tests of HSE06 on 19 crystals without moments, the electronic permittivity was typically 2% from the measured one, and at worst 35% too low."}, "notes": ["The indices and the reflectance, at normal incidence, hold well below the gap and above the vibrations, and the polarisability is by Clausius and Mossotti's relation. A single permittivity is a mean over directions, and the single index and the reflectance follow from the mean electronic permittivity. The principal indices are listed lowest first, and the birefringence is their spread.", "Tensors have x along a and y in the plane of a and b, and a Born tensor is that of the atom at its site's listed position, with a row for each direction of the field. An element's sites are numbered in the structure's order.", "The remaining notes are on the crystal's structure and ground state.", "A real form can lie above another if it is made at high pressure or temperature. DFT can also misrank two forms, as r²SCAN puts rutile above anatase, and hcp Co above bcc.", "The gap in r²SCAN is typically 20 to 30% too narrow, by our tests."], "caution": "Some of these results are doubtful; see the notes after them.", "structure": {"cell": {"a": 5.263, "b": 14.444, "c": 9.746}, "sites": [["Rb", "4a", 0, 0.1011, 0], ["Na", "4a", 0, 0.3611, 0.1942], ["Mg", "4a", 0, 0.1874, 0.4302], ["P", "4a", 0, 0.285, 0.7369], ["P", "4a", 0, 0.4445, 0.9092], ["O", "4a", 0, 0.2725, 0.5835], ["O", "4a", 0, 0.3963, 0.7566], ["O", "4a", 0, 0.4538, 0.38], ["O", "8b", 0.2369, 0.409, 0.9828], ["O", "8b", 0.2404, 0.2489, 0.8049]], "relaxed_in": "r²SCAN", "starting_structure": "a calculated one from the Materials Cloud three-dimensional crystals database, as copied in the data set Massive Atomic Diversity"}, "values": {"electronic_permittivity": 2.14, "refractive_index": 1.46, "principal_refractive_indices": [1.453, 1.466, 1.47], "birefringence": 0.018, "reflectance_below_the_gap": 0.035, "electronic_polarisability_Å3_per_formula_unit": 12.2, "electronic_permittivity_tensor": [[2.16, 0, 0], [0, 2.15, 0], [0, 0, 2.11]], "born_charges_e": [{"site": "Rb", "mean": 1.23, "tensor": [[1.37, 0, 0], [0, 1.28, 0.01], [0, 0.03, 1.03]]}, {"site": "Na", "mean": 1.09, "tensor": [[0.99, 0, 0], [0, 1.12, 0], [0, -0.06, 1.18]]}, {"site": "Mg", "mean": 2.08, "tensor": [[2.43, 0, 0], [0, 1.87, 0.01], [0, 0.12, 1.94]]}, {"site": "P1", "mean": 3.15, "tensor": [[3.13, 0, 0], [0, 2.95, 0.16], [0, 0.47, 3.37]]}, {"site": "P2", "mean": 3.05, "tensor": [[3.04, 0, 0], [0, 3.32, 0.42], [0, 0.14, 2.79]]}, {"site": "O1", "mean": -1.56, "tensor": [[-1.15, 0, 0], [0, -1.17, -0.38], [0, -0.41, -2.37]]}, {"site": "O2", "mean": -1.6, "tensor": [[-0.92, 0, 0], [0, -2.14, -0.75], [0, -0.75, -1.73]]}, {"site": "O3", "mean": -1.43, "tensor": [[-1.19, 0, 0], [0, -2.03, -0.21], [0, -0.09, -1.06]]}, {"site": "O4", "mean": -1.49, "tensor": [[-1.91, 0.38, -0.31], [0.28, -1.35, 0.01], [-0.34, 0.12, -1.22]]}, {"site": "O5", "mean": -1.51, "tensor": [[-1.94, 0.19, -0.4], [0.26, -1.25, 0.09], [-0.38, -0.01, -1.36]]}]}, "ground_state": {"method": "r²SCAN", "program": "dft", "energy_above_hull_meV_per_atom": 6, "magnetic_order": "none"}, "notes_on_the_results": {"notes": ["The structure's stability wasn't tested in HSE06. In r²SCAN a vibration at Γ is imaginary, at 68i cm⁻¹.", "The remaining notes are on the crystal's structure and ground state.", "The crystal lies 6 meV per atom above another structure of this formula, a measured one (COD 4127085) in space group Pna2_1."]}, "run_times": {"this_property": ["HSE06 single point (24 atoms, 6 k-points): 10 s on 16 vCPUs (AMD EPYC).", "HSE06 DFPT permittivity and Born charges with their ground state (24 atoms, 6 k-points): 6.1 min on 16 vCPUs (Intel Xeon).", "Together these used 1.7 vCPU-hours."]}}